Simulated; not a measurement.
{"formula": "CdNiF4", "space_group": "Cmmm", "property": "refractive index and optical absorption", "method": {"name": "r²SCAN+U by independent particles, moved to HSE06's gap, without excitons, local fields, phonons or spin–orbit coupling", "program": "dft", "known_error": "We have no test on magnets, and in our tests on 54 other crystals with direct gaps over 1.2 eV, it missed the refractive index measured below the gap by 3% on average."}, "notes": ["In a magnet one shift for all transitions is crude, and those within an ion's own shell, which colour many such crystals, are missing.", "The onsets share the error of HSE06's gap. In our tests on 44 magnetic insulators of 3d metals, HSE06 missed the measured gap, mostly an edge of absorption, by 0.7 eV on average, and was usually too wide.", "The remaining notes are on the crystal's structure and ground state.", "In our tests on five chlorides and bromides, the gap in r²SCAN with a U was up to 1.5 eV too narrow. We have tested no fluoride, whose gap may be several eV too narrow.", "r²SCAN+U can choose the wrong magnetic order, or give one to a crystal that really has none."], "structure": {"cell": {"a": 6.95, "b": 6.978, "c": 3.252}, "sites": [["Cd", "2a", 0, 0, 0], ["Ni", "2c", 0.5, 0, 0.5], ["F", "4h", 0.2153, 0, 0.5], ["F", "4i", 0, 0.3195, 0]], "relaxed_in": "r²SCAN+U (U = 2.4 eV on Ni)", "starting_structure": "a calculated one from the Alexandria database"}, "values": {"refractive_index_at_long_wavelengths": 1.54, "electronic_permittivity": 2.38, "refractive_index_at_589_nm": 1.56, "refractive_index_at_589_nm_by_polarisation": {"along a": 1.55, "along b": 1.54, "along c": 1.57}, "birefringence_at_long_wavelengths": 0.03, "birefringence_at_589_nm": 0.031, "abbe_number": 62, "onset_of_direct_absorption_at_1_per_μm_eV": 6.19, "onset_above_band_gap_eV": 1.38, "onset_of_direct_absorption_at_10_per_μm_eV": 6.83, "direct_absorption_at_589_nm_per_μm": 0, "efficiency_of_an_ideal_solar_cell_0.5_μm_thick_by_direct_absorption_percent": 0.0}, "ground_state": {"method": "r²SCAN+U", "program": "dft", "energy_above_hull_meV_per_atom": 49, "magnetic_order": "antiferromagnetic"}, "notes_on_the_results": {"notes": ["Every transition is moved up by 1.16 eV, which makes the least direct gap 4.80 eV, as in HSE06. That is also its band gap.", "The transition across r²SCAN+U's least direct gap is forbidden or nearly so: its Kane energy 2|p|²/m is under 0.01 eV. The first transition at that point whose mean Kane energy is 1 eV or more lies 2.00 eV higher.", "Direct absorption that is under 1 per μm, but can still matter in a thick piece, begins at the least direct gap of 4.80 eV.", "Some polarisation reaches 1 per μm at 6.02 eV, and at 6.28 eV all of them do, a spread of 0.26 eV. By axis, it is first reached at 6.02 eV along a, 6.28 eV along b and 6.26 eV along c.", "Up to 12 eV, the mean ε₂, smoothed by 0.1 eV, has peaks of 1.5 at 7.8 eV and 1.7 at 9.6 eV."]}, "run_times": {"this_property": ["HSE06 single point with band energies (12 atoms, 36 k-points, bands at 4 k-points, spin-polarised): 27 s on 16 vCPUs (Intel Xeon).", "r²SCAN+U single point with independent-particle optics (12 atoms, 256 k-points, 64-point k-mesh for the optics, 112 bands, k·p interpolation between the k-points, spin-polarised): 38 s on 16 vCPUs (Intel Xeon).", "r²SCAN+U single point with independent-particle optics (12 atoms, 256 k-points, 1 k-point for the optics, 31 empty bands, spin-polarised): 32 s on 16 vCPUs (Intel Xeon).", "Together these used 26 vCPU-minutes."]}}